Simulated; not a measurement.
{"formula": "C10H6N8", "space_group": "P2_1/c", "property": "Bader charges", "method": {"name": "r²SCAN+rVV10, with Bader's analysis of the density", "program": "our DFT code", "known_error": "In our tests on over 100 crystals, our DFT code's and VASP's mean charges of an element differed by 0.01 e in the median, and by about 0.3 e at most, in perchlorates, where our DFT code's match a calculation with all the electrons."}, "notes": ["Sites are numbered by element in the order of the structure's list, and are given only where an element's atoms differ by 0.05 e or more.", "A Bader charge is not an oxidation state: in a salt it's usually smaller, and in an alloy it also counts how the atoms share the space.", "Our own script averages the atoms' charges, and gives any maximum of the density on a bond between two like atoms of a non-metal or metalloid to those atoms."], "caution": "The crystal's structure or ground state is in some doubt; see the notes after the results.", "structure": {"cell": {"a": 3.67, "b": 10.077, "c": 13.058, "beta": 96.42}, "sites": [["C", "4e", 0.0778, 0.1058, 0.4522], ["C", "4e", 0.173, 0.2271, 0.3966], ["C", "4e", 0.2144, 0.0492, 0.8897], ["C", "4e", 0.3499, 0.0579, 0.7948], ["C", "4e", 0.3876, 0.1844, 0.7555], ["H", "4e", 0.1741, 0.5462, 0.4259], ["H", "4e", 0.4316, 0.5291, 0.2542], ["H", "4e", 0.4933, 0.2002, 0.6819], ["N", "4e", 0.107, 0.6193, 0.9655], ["N", "4e", 0.1255, 0.1566, 0.9416], ["N", "4e", 0.1864, 0.5112, 0.9168], ["N", "4e", 0.2991, 0.2073, 0.3058]], "relaxed_in": "r²SCAN+rVV10", "starting_structure": "a measured one from the Crystallography Open Database"}, "values": {"mean_charges_e": {"C": 0.67, "H": 0.13, "N": -0.93}, "charges_of_unlike_sites_e": {"C1": 1.07, "C2": 1.19, "C3": 0.55, "C4": -0.03, "C5": 0.56, "H1": 0.12, "H2": 0.15, "H3": 0.1, "N1": -0.59, "N2": -1.26, "N3": -0.59, "N4": -1.27}, "mean_basin_volumes_Å3": {"C": 8.5, "H": 6.0, "N": 14.5}}, "ground_state": {"method": "r²SCAN+rVV10", "program": "our DFT code", "energy_above_hull_meV_per_atom": 359, "magnetic_order": "none"}, "notes_on_the_results": {"notes": ["The remaining notes are on the crystal's structure and ground state.", "Its volume ends 6% smaller than in the measured structure from which it began. The calculation leaves out thermal and zero-point expansion.", "In our tests on crystals of molecules, so narrow a gap in r²SCAN+rVV10 was typically 25 to 40% narrower than HSE06's, which may itself be too narrow."]}, "run_times": {"this_property": ["Our DFT code, r²SCAN+rVV10 single point with Bader charges (48 atoms, 80 k-points): 23 s on 16 vCPUs (AMD EPYC)."]}}